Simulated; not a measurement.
{"formula": "PrScO3", "space_group": "Pnma", "property": "relaxed structure and ground state", "method": {"name": "LDA", "program": "our DFT code", "in_general": "The crystal is relaxed with density functional theory in our DFT code, a plane-wave PAW code, using LDA, the local density approximation, with spin. DFT starts from a learned potential's guess (PET-MAD or PET-OMat) where that lies near the starting structure, and from the starting structure too where the guess goes far. A few collinear magnetic orders are tried wherever a moment survives, and the relaxation keeps the starting symmetry unless such an order lowers it. All this is at 0 K, for perfectly ordered crystals, without zero-point energy, spin–orbit coupling, a Hubbard U or long-range dispersion forces.", "caveats": ["Holding 4f in the core can leave false steps in formation energy against La and Lu, which keep it in the valence. We haven't measured them in LDA. A frozen 4f shell overstates the lanthanides' contraction. In our r²SCAN tests against measured cells, insulators' volumes were typically 2% too large with Pr or Nd and 1 to 2% too small with Dy to Tm, against 0.5% too large with Y, La or Lu.", "Its PAW files were made for PBE, and in tests two programs' LDA formation energies typically differed by 0.01 eV per atom, and by 0.02 in oxides.", "Our PAW files hold the 4f electrons of Pr in the core, as those of a trivalent ion, so its 4f moments and levels are left out unless a method treats that shell by name."]}, "notes": ["Pr is calculated as trivalent, with its 4f electrons held in the core, so their moment and levels are left out. Its PAW file is pslibrary's, regenerated by Quantum ESPRESSO 7.5's atomic code with an added f projector that was set by agreement with VASP.", "Holding 4f in the core can leave false steps in formation energy against La and Lu, which keep it in the valence. We haven't measured them in LDA. A frozen 4f shell overstates the lanthanides' contraction. In our r²SCAN tests against measured cells, insulators' volumes were typically 2% too large with Pr or Nd and 1 to 2% too small with Dy to Tm, against 0.5% too large with Y, La or Lu."], "values": {"volume_Å3_per_atom": 12.58, "density_g_per_cm3": 6.17, "formation_energy_eV_per_atom": -3.812, "band_gap_eV": 4.33, "least_direct_gap_eV": 4.33, "magnetic_order_without_4f_moments": "none"}, "structure": {"cell": {"a": 5.734, "b": 7.925, "c": 5.538}, "sites": [["Pr", "4c", 0.055, 0.25, 0.4852], ["Sc", "4a", 0, 0, 0], ["O", "4c", 0.4644, 0.25, 0.6028], ["O", "8d", 0.2026, 0.5547, 0.7018]], "relaxed_in": "LDA", "starting_structure": "a measured one from the Crystallography Open Database", "before_relaxation": {"space_group": "Pnma", "cell": {"a": 5.78, "b": 8.025, "c": 5.608}, "sites": [["Pr", "4c", 0.0507, 0.25, 0.4879], ["Sc", "4a", 0, 0, 0], ["O", "4c", 0.4605, 0.25, 0.6052], ["O", "8d", 0.1992, 0.5555, 0.6977]]}}, "measured": ["Measured at 298 K: a = 5.780 Å, b = 8.025 Å and c = 5.608 Å (Gesing et al., Zeitschrift für Kristallographie - New Crystal Structures 224, 365, 2009; COD 8103032). The relaxed volume is 3.2% smaller. In the measured cell, the relaxed fractional coordinates put every atom within 0.04 Å of its measured place."], "notes_on_the_results": {"notes": ["Relaxed PrScO₃: space group Pnma, 20 atoms in the primitive cell, 12.58 Å³ per atom, 6.17 g/cm³", "Neighbours: Pr has 8 O at 2.34 to 2.83 Å [1 more O at 3.30 Å]. Sc has 6 O (4 at 2.07 and 2 at 2.08 Å) [ScO₆ octahedron]. O1 has 2 Sc at 2.07 Å (146° apart) and 2 Pr at 2.34 and 2.44 Å. O2 has 2 Sc at 2.07 and 2.08 Å (148° apart) and 3 Pr (1 at 2.38, 1 at 2.61 and 1 at 2.83 Å). The shortest Pr–Sc distance is 3.23 Å, Pr–Pr 3.87 Å and Sc–Sc 3.96 Å.", "Formation energy: −3.812 eV per atom, from double hcp Pr (space group P6_3/mmc), hcp Sc (space group P6_3/mmc) and O₂ molecules.", "Magnetism: no moments survive from a start with parallel spins. Pr's 4f moment is left out, since its 4f electrons are held in the core.", "Band gap (LDA): 4.33 eV, direct, at Γ."]}, "run_times": {"this_calculation": ["Our DFT code, LDA single point, 2 runs (20 atoms): 18 s (150 k-points) and 24 s (36 k-points, spin-polarised) on 4 vCPUs (Intel Xeon).", "Our DFT code, LDA relaxation (20 atoms, 36 k-points, 7 steps): 61 s on 4 vCPUs (Intel Xeon).", "Our DFT code, LDA single point with band energies, 2 runs (20 atoms, 36 k-points): 9 s (bands at 4 k-points) and 31 s (bands at 70 k-points) on 4 vCPUs (Intel Xeon).", "Together these used 9.5 vCPU-minutes."]}}